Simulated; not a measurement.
{"formula": "Cs2NaIrF6", "space_group": "R-3m", "property": "relaxed structure and formation energy", "method": {"name": "r²SCAN", "program": "our DFT code", "known_error": "On oxides and halides in our tests, it missed measured formation enthalpies by 0.07 eV per atom and volumes by 1% on average. Its competing phases and elements may have used any of our builds. Put on one zero, their energies agreed within 0.13 meV per atom in nine of ten, but about one magnetic run in fifty ended in another state."}, "notes": ["A learned potential took the relaxation's first steps, and DFT finished it. No distortion of lower symmetry was looked for, except any that an order of spins or orbitals brings, so the crystal may be unstable against one.", "The values with spin–orbit coupling rest on a further run, with no atom moved. All the others leave it out. In our tests on six compounds, our DFT code and VASP differed by 0.01 eV per atom on average in the coupling's effect on the formation energy.", "The hull is built from a list of measured and predicted phases of these elements, in the same method. Most of those were relaxed by a learned potential and then loosely by DFT, which in a few left the potential's cell as it was.", "In our tests the cohesive energies of 22 transition metals missed by 0.4 eV per atom on average, and a compound carries its elements' errors in proportion.", "A label such as Cs1 counts that element's sites, in the structure's order.", "The formation energy is relative to bcc Cs, bcc Na, fcc Ir and F₂ molecules.", "In our tests on compounds of Rh, Ir, Pd, Pt or Au with oxygen or a halogen, the gap in r²SCAN was typically 30 to 50% narrower than HSE06's, which may itself be too wide.", "With spin–orbit coupling a gap in r²SCAN is usually too narrow, so it needn't be nearer the real one than the gap without."], "values": {"formation_energy_eV_per_atom": -2.541, "energy_above_hull_meV_per_atom": 0, "cohesive_energy_eV_per_atom": 4.02, "band_gap_eV": 3.1, "gap_is_direct": true, "least_direct_gap_eV": 3.1, "density_g_per_cm3": 5.66, "volume_Å3_per_atom": 17.47, "magnetic_order": "none", "formation_energy_with_spin_orbit_eV_per_atom": -2.552, "band_gap_with_spin_orbit_eV": 2.77, "least_direct_gap_with_spin_orbit_eV": 2.77, "dimensions_of_bonding": 3, "is_polar": false, "nearest_neighbours_Å": {"Ir–F": 2.02, "Na–F": 2.22, "Cs–F": 3.13}, "neighbours": {"Cs1 and Cs2": "12 F at 3.13 to 3.28 Å", "Na": "6 F (3 at 2.22 and 3 at 2.32 Å) [NaF₆ octahedron, angles 73 to 99°]", "Ir1 and Ir2": "6 F at 2.02 Å [IrF₆ octahedron, angles 86 to 94°]", "F1 and F2": "1 Ir at 2.02 Å, 1 Na at 2.22 to 2.32 Å and 4 Cs at 3.13 to 3.28 Å"}, "shortest_distances_of_other_pairs_Å": {"Na–Ir": 2.94, "Cs–Na": 3.69, "Cs–Ir": 3.81}, "lowest_mixture_of_other_formulas": [{"formula": "Cs3IrF7", "space_group": "P4/mbm", "share_of_atoms": 0.55, "formation_energy_eV_per_atom": -2.521, "structure_is_from": "Alexandria"}, {"formula": "Cs2IrF6", "space_group": "P-3m1", "share_of_atoms": 0.225, "formation_energy_eV_per_atom": -2.447, "structure_is_from": "the Materials Project"}, {"formula": "NaF", "space_group": "Fm-3m", "share_of_atoms": 0.2, "formation_energy_eV_per_atom": -2.951, "structure_is_from": "the Materials Project"}, {"formula": "Ir", "share_of_atoms": 0.025}], "energy_above_that_mixture_meV_per_atom": -13}, "structure": {"cell": {"a": 6.271, "c": 30.773}, "sites": [["Cs", "6c", 0, 0, 0.1277], ["Cs", "6c", 0, 0, 0.2846], ["Na", "6c", 0, 0, 0.4045], ["Ir", "3a", 0, 0, 0], ["Ir", "3b", 0, 0, 0.5], ["F", "18h", 0.1465, 0.8535, 0.4595], ["F", "18h", 0.1539, 0.8461, 0.0369]], "relaxed_in": "r²SCAN", "before_relaxation": {"source": "a calculated one from the Open Quantum Materials Database", "space_group": "R-3m", "cell": {"a": 6.105, "c": 29.822}, "sites": [["Cs", "6c", 0, 0, 0.1278], ["Cs", "6c", 0, 0, 0.2844], ["Na", "6c", 0, 0, 0.4056], ["Ir", "3a", 0, 0, 0], ["Ir", "3b", 0, 0, 0.5], ["F", "18h", 0.154, 0.846, 0.4593], ["F", "18h", 0.1567, 0.8433, 0.0382]]}}, "notes_on_the_results": {"notes": ["Through its 6 F, Na shares a face with 1 Ir, and corners with 3 Ir. Through its 6 F, Ir1 shares corners with 6 Na. Through its 6 F, Ir2 shares faces with 2 Na. That count leaves out Cs.", "Another structure of this formula, one from the Materials Project in space group Fm-3m, lies 2 meV per atom below the crystal, which counts as a tie, and its volume is about 4% smaller.", "No moments survive from a start with parallel spins.", "The band gap is direct, at the zone-boundary point k = (0, 0.5, 1). Here k is in the reciprocal axes of the conventional cell."]}, "run_times": {"relaxation_and_ground_state": ["The learned potential PET-MAD, first guess at the structure, which DFT may not use (20 atoms): 8 s on 4 vCPUs (AMD EPYC).", "Our DFT code, r²SCAN single point, 3 runs (20 atoms): from 14 s (25 k-points) to 21 s (32 k-points, spin-polarised) on 4 vCPUs (Intel Xeon), summing to 54 s.", "Our DFT code, r²SCAN relaxation (20 atoms, 32 k-points, 5 steps): 21 s on 4 vCPUs (Intel Xeon).", "Our DFT code, r²SCAN single point with band energies, 2 runs (20 atoms, 32 k-points): 7 s (bands at 39 k-points) and 11 s (bands at 28 k-points) on 16 vCPUs (Intel Xeon).", "Our DFT code, r²SCAN+SOC single point with band energies, 2 runs (20 atoms, 25 k-points): 6 s (with a search for the band edges over many further k-points) and 9 s (bands at 7 k-points) on 16 vCPUs.", "Together these used 14 vCPU-minutes."]}}